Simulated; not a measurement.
{"formula": "Zn2OF2", "space_group": "Ibam", "property": "effective masses", "method": {"name": "r²SCAN without spin–orbit coupling or phonons, as the bare bands' conductivity masses, averaged over each edge's carriers at 300 K", "program": "The DFT code and BoltzTraP2 26.3.1", "known_error": "In our tests against HSE06 with spin–orbit coupling, r²SCAN's mean masses were 8% off for the electrons of 12 semiconductors and 13% off for the holes of nine, which were mostly too light."}, "notes": ["A carrier's mass is the harmonic mean over directions.", "The distance to the next band is the least at one k-point, among the states within 0.1 eV of the edge.", "The remaining notes are on the crystal's structure and ground state.", "The gap of an oxide of Zn, Cd, In or tetravalent Sn in r²SCAN is often half the real one."], "values": {"electron_mass_mₑ": 0.36, "electron_masses_by_direction_mₑ": {"along c": 0.34, "along a": 0.35, "along b": 0.39}, "electron_density_of_states_mass_mₑ": 0.35, "effective_density_of_conduction_states_at_300_K_per_cm3": 5.3e+18, "conduction_bottom_at": "Γ", "distance_to_the_next_conduction_band_eV": "over 5", "hole_mass_mₑ": 1.2, "hole_masses_by_direction_mₑ": {"along c": 0.4, "along b": 14, "along a": 33}, "hole_density_of_states_mass_mₑ": 4.4, "effective_density_of_valence_states_at_300_K_per_cm3": 2.3e+20, "valence_top_at": "Γ", "distance_to_the_next_valence_band_eV": 0.78}, "structure": {"cell": {"a": 5.126, "b": 8.103, "c": 5.673}, "sites": [["Zn", "8j", 0.2057, 0.104, 0], ["O", "4a", 0, 0, 0.25], ["F", "8j", 0.0707, 0.3395, 0]], "relaxed_in": "r²SCAN", "starting_structure": "a calculated one from the Open Quantum Materials Database"}, "ground_state": {"method": "r²SCAN", "program": "dft", "energy_above_hull_meV_per_atom": 85, "magnetic_order": "none"}, "notes_on_the_results": {"notes": ["Electrons, whose edge lies at Γ: 0.34 mₑ along c, 0.35 along a and 0.39 along b, with a harmonic mean of 0.36. Their density-of-states mass, with all bands and valleys, is 0.35 mₑ. At the edge's own wavevector, the next band lies 5.31 eV higher. Among the states within 0.1 eV of the edge, that vertical distance falls to about 5.16 eV."]}, "run_times": {"this_property": ["r²SCAN single point with band energies (10 atoms, 72 k-points, bands at 95 k-points): 11 s on 4 vCPUs (AMD EPYC).", "r²SCAN single point with band energies, 4 runs (10 atoms, 72 k-points): from 6 s (bands at 274 k-points) to 12 s (bands at 320 k-points) on 16 vCPUs (AMD EPYC), summing to 32 s.", "BoltzTraP2, band interpolation and Boltzmann transport (10 atoms, 2 bands, 590 irreducible k-points): 9 s on 4 vCPUs (AMD EPYC).", "Together these used 9.9 vCPU-minutes."]}}